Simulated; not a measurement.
{"formula": "Li2TiCl6", "space_group": "R-3", "property": "relaxed structure and formation energy", "method": {"name": "r²SCAN+rVV10", "program": "dft", "known_error": "On layered crystals in our tests, it missed measured formation enthalpies by 0.08 eV per atom and volumes by 1.9% on average. Its competing phases and elements may have used any of our builds. Put on one zero, their energies agreed within 0.13 meV per atom in nine of ten, but about one magnetic run in fifty ended in another state."}, "notes": ["A learned potential took the relaxation's first steps, and DFT finished it. No distortion of lower symmetry was looked for, except any that an order of spins or orbitals brings, so the crystal may be unstable against one.", "The hull is built from a list of measured and predicted phases of these elements, in the same method. Most of those were relaxed by a learned potential and then loosely by DFT, which in a few left the potential's cell as it was.", "In our tests the cohesive energies of 22 transition metals missed by 0.4 eV per atom on average, and a compound carries its elements' errors in proportion.", "The formation energy is relative to bcc Li, ω-Ti (lower in r²SCAN+rVV10 than its usual form) and Cl₂ molecules.", "The gap of a halide in r²SCAN+rVV10 is typically 25 to 35% too narrow, by our tests."], "values": {"formation_energy_eV_per_atom": -2.004, "energy_above_hull_meV_per_atom": 0, "cohesive_energy_eV_per_atom": 3.78, "band_gap_eV": 2.41, "gap_is_direct": false, "least_direct_gap_eV": 2.42, "density_g_per_cm3": 2.42, "volume_Å3_per_atom": 20.9, "magnetic_order": "none", "dimensions_of_bonding": 2, "is_polar": false, "nearest_neighbours_Å": {"Ti–Cl": 2.35, "Li–Cl": 2.52}, "neighbours": {"Li": "6 Cl at 2.52 Å [LiCl₆ octahedron, angles 83 to 94°]", "Ti": "6 Cl at 2.35 Å [TiCl₆ octahedron]", "Cl": "1 Ti at 2.35 Å and 2 Li at 2.52 Å"}, "shortest_distances_of_other_pairs_Å": {"Li–Ti": 3.55, "Li–Li": 3.55}, "lowest_mixture_of_other_formulas": [{"formula": "TiCl4", "space_group": "C2/c", "share_of_atoms": 0.556, "formation_energy_eV_per_atom": -1.897, "structure_is_by_analogy": true}, {"formula": "LiCl", "space_group": "Fm-3m", "share_of_atoms": 0.444, "formation_energy_eV_per_atom": -2.126, "structure_is_from": "the Materials Project"}], "energy_above_that_mixture_meV_per_atom": -5}, "structure": {"cell": {"a": 6.157, "c": 17.191}, "sites": [["Li", "6c", 0, 0, 0.3324], ["Ti", "3a", 0, 0, 0], ["Cl", "18f", 0.0023, 0.3131, 0.0788]], "relaxed_in": "r²SCAN+rVV10", "before_relaxation": {"source": "a calculated one, made by putting other elements into a structure from the Materials Project or the Crystallography Open Database and relaxing it with the learned potential PET-OMat", "space_group": "R-3", "cell": {"a": 6.271, "c": 18.865}, "sites": [["Li", "6c", 0, 0, 0.3329], ["Ti", "3a", 0, 0, 0], ["Cl", "18f", 0.0004, 0.3089, 0.0719]]}}, "notes_on_the_results": {"notes": ["Through its 6 Cl, Li shares edges with 3 Li and 3 Ti. Through its 6 Cl, Ti shares edges with 6 Li.", "The strongest bonds, judged by their lengths, form layers, and the shortest contact between those is Cl–Cl at 3.60 Å.", "The TiCl₄ in the mixture lies 12 meV per atom below a measured form, which is in space group P2_1/c (COD 2201249).", "Another structure of this formula, one built by analogy with a form of K₂TiCl₆, in space group Fm-3m, lies 229 meV per atom above the crystal.", "No moments survive from a start with parallel spins.", "The band gap is indirect, from Γ to the zone-boundary point k = (0.5, 0, 0.5). The least direct gap lies at Γ. Here k is in the reciprocal axes of the conventional cell."]}, "run_times": {"relaxation_and_ground_state": ["The learned potential PET-MAD, first guess at the structure, which DFT may not use (9 atoms): 14 s on 4 vCPUs (Intel Xeon).", "r²SCAN+rVV10 single point (9 atoms, 4×4×4 k-mesh, spin-polarised): 12 s on 4 vCPUs (Intel Xeon).", "r²SCAN+rVV10 relaxation (9 atoms, 4×4×4 k-mesh, 7 steps): 12 s on 4 vCPUs (Intel Xeon).", "r²SCAN+rVV10 relaxation (9 atoms, 6×6×6 k-mesh, 2 steps): 8 s on 16 vCPUs (Intel Xeon).", "r²SCAN+rVV10 single point with band energies, 3 runs (9 atoms, 4×4×4 k-mesh): from 8 s (bands at 15 k-points) to 22 s (bands at 68 k-points) on 4 vCPUs (Intel Xeon), summing to 41 s.", "Together these used 7.4 vCPU-minutes."]}}